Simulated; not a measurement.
{"formula": "Tl2MnFeCl6", "space_group": "C2/m", "property": "band gap", "method": {"name": "HSE06, without phonons or spin–orbit coupling, but for the values that name the coupling", "program": "dft", "known_error": "In our tests on 44 magnetic insulators of 3d metals, HSE06 missed the measured gap, mostly an edge of absorption, by 0.7 eV on average, and was usually too wide."}, "notes": ["The least direct gap is taken within one spin.", "Excitations within a partly filled d shell can absorb light far below this gap.", "That is with the moments along c, and is only an estimate, since a magnet's band edges may be other states in the two methods.", "Coordinates of k are in the reciprocal axes of the conventional cell.", "The remaining notes are on the crystal's structure and ground state.", "r²SCAN+U+rVV10 can choose the wrong magnetic order, or give one to a crystal that really has none.", "With a U, an order of the d orbitals can distort a crystal far more than it really does."], "values": {"band_gap_eV": 3.47, "gap_type": "indirect", "valence_top_at": "zone-boundary point k = (0, 0, 0.5)", "conduction_bottom_at": "zone-boundary point k = (1, 0, −0.5)", "least_direct_gap_eV": 3.51, "least_direct_gap_at": "zone-boundary point k = (1, 0, −0.5)", "band_gap_with_spin_orbit_eV": 3.46, "sizes_of_the_largest_moments_within_atomic_spheres_μB": {"Mn": 4.44, "Fe": 3.56}}, "structure": {"cell": {"a": 9.741, "b": 10.1, "c": 6.909, "beta": 134.64}, "sites": [["Tl", "4g", 0, 0.2482, 0], ["Mn", "2c", 0, 0, 0.5], ["Fe", "2d", 0, 0.5, 0.5], ["Cl", "4h", 0, 0.2502, 0.5], ["Cl", "4i", 0.2111, 0, 0.0009], ["Cl", "4i", 0.2945, 0, 0.5789]], "relaxed_in": "r²SCAN+U+rVV10 (U = 1.7 eV on Mn and 2.5 eV on Fe)", "starting_structure": "a calculated one from the Alexandria database"}, "ground_state": {"method": "r²SCAN+U+rVV10", "program": "dft", "energy_above_hull_meV_per_atom": 16, "band_gap_eV": 2.71, "band_gap_with_spin_orbit_eV": 2.7, "magnetic_order": "ferrimagnetic"}, "notes_on_the_results": {"notes": ["Both edges belong to the majority spin.", "The gap with spin–orbit coupling is HSE06's, less the 0.01 eV that the coupling takes from the gap in r²SCAN+U+rVV10 on this structure.", "The remaining notes are on the crystal's structure and ground state.", "The crystal's relaxation began in space group R-3 with 10 atoms in the primitive cell, and didn't keep that symmetry."]}, "run_times": {"this_property": ["HSE06 single point with band energies (10 atoms, 3×3×3 k-mesh, bands at 8 k-points, spin-polarised): 35 s on 16 vCPUs (AMD EPYC)."]}}